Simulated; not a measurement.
{"formula": "ZnInAlTe4", "space_group": "I-4", "property": "electronic permittivity and Born charges", "method": {"name": "HSE06 perturbation theory, with the ions held, on the structure from r²SCAN+rVV10", "program": "dft", "known_error": "In our tests of HSE06 on 19 crystals without moments, the electronic permittivity was typically 2% from the measured one, and at worst 35% too low."}, "notes": ["The indices and the reflectance, at normal incidence, hold well below the gap and above the vibrations, and the polarisability is by Clausius and Mossotti's relation. A single permittivity is a mean over directions, and the single index and the reflectance follow from the mean electronic permittivity. The principal indices are listed lowest first, and the birefringence is their spread.", "Tensors have x along a and y in the plane of a and b, and a Born tensor is that of the atom at its site's listed position, with a row for each direction of the field.", "The structure's stability wasn't tested in HSE06.", "The values leave out spin–orbit coupling.", "The remaining notes are on the crystal's structure and ground state.", "The gap in r²SCAN+rVV10 is typically 20 to 30% too narrow, by our tests.", "With spin–orbit coupling a gap in r²SCAN+rVV10 is usually too narrow, so it needn't be nearer the real one than the gap without."], "caution": "Some of these results are doubtful; see the notes after them.", "structure": {"cell": {"a": 6.145, "c": 11.891}, "sites": [["Zn", "2a", 0, 0, 0], ["In", "2b", 0, 0, 0.5], ["Al", "2c", 0, 0.5, 0.25], ["Te", "8g", 0.2279, 0.2502, 0.8618]], "relaxed_in": "r²SCAN+rVV10", "starting_structure": "a calculated one, made by putting other elements into a structure from the Materials Project or the Crystallography Open Database and relaxing it with the learned potential PET-OMat"}, "values": {"electronic_permittivity": 7.69, "refractive_index": 2.77, "principal_refractive_indices": [2.772, 2.772, 2.774], "birefringence": 0.002, "reflectance_below_the_gap": 0.221, "electronic_polarisability_Å3_per_formula_unit": 37.0, "electronic_permittivity_tensor": [[7.68, 0, 0], [0, 7.68, 0], [0, 0, 7.69]], "born_charges_e": [{"site": "Zn", "mean": 2.11, "tensor": [[2.16, 0.3, 0], [-0.3, 2.16, 0], [0, 0, 2.0]]}, {"site": "In", "mean": 2.75, "tensor": [[2.79, -0.39, 0], [0.39, 2.79, 0], [0, 0, 2.67]]}, {"site": "Al", "mean": 2.4, "tensor": [[2.23, 0.27, 0], [-0.27, 2.23, 0], [0, 0, 2.73]]}, {"site": "Te", "mean": -1.81, "tensor": [[-1.72, -0.48, 0.42], [-0.39, -1.87, -0.39], [0.51, -0.45, -1.85]]}]}, "ground_state": {"method": "r²SCAN+rVV10", "program": "dft", "energy_above_hull_meV_per_atom": 0, "magnetic_order": "none"}, "notes_on_the_results": {"notes": ["Those differ slightly, which adds to the error of any difference between the runs, and can by itself fail a check.", "The field's first k-mesh was too coarse, so HSE06's response is from a finer one.", "Where the gap without exact exchange is narrow or closed, as it is here, HSE06's electronic permittivity can be far off."]}, "run_times": {"this_property": ["HSE06 single point (7 atoms, 16 k-points): 9 s on 16 vCPUs (AMD EPYC).", "HSE06 DFPT permittivity and Born charges with their ground state (7 atoms, 16 k-points): 5.0 min on 16 vCPUs (AMD EPYC).", "r²SCAN DFPT permittivity and Born charges with their ground state (7 atoms, 16 k-points): 63 s on 4 vCPUs (AMD EPYC).", "r²SCAN DFPT permittivity and Born charges with their ground state (7 atoms, 75 k-points, 7×7×7 k-mesh for the density and further k-points of its own for the field's response): 45 s on 16 vCPUs (AMD EPYC).", "HSE06 DFPT permittivity and Born charges with their ground state (7 atoms, 75 k-points, further k-points of its own for the field's response): 3.1 min on 32 vCPUs (AMD EPYC).", "Together these used 3.3 vCPU-hours."]}}